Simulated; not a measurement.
{"formula": "C22H12S", "space_group": "P2_1", "property": "effective masses", "method": {"name": "r²SCAN+rVV10 without spin–orbit coupling or phonons, as the bare bands' conductivity masses, averaged over each edge's carriers at 300 K", "program": "The DFT code and BoltzTraP2 26.3.1"}, "notes": ["A carrier's mass is the harmonic mean over directions.", "The distance to the next band is the least at one k-point, among the states within 0.1 eV of the edge.", "A density-of-states mass gives the effective density of states at 300 K, and can lie under the conductivity mass where a band isn't parabolic.", "Values are capped at 50 mₑ. A heavier mass is only rough, and the interpolation's noise can make it far too light.", "Coordinates of k are in the reciprocal axes of the conventional cell.", "The remaining notes are on the crystal's structure and ground state.", "In a crystal of molecules, the gap in r²SCAN+rVV10 was typically 35 to 45% narrower than by G₀W₀ in our tests."], "values": {"electron_mass_mₑ": 6.3, "electron_masses_by_direction_mₑ": {"along b": 3.5, "along a": 5.1, "normal to the ab plane": "over 50"}, "electron_density_of_states_mass_mₑ": 5.8, "effective_density_of_conduction_states_at_300_K_per_cm3": 3.5e+20, "conduction_bottom_at": "zone-boundary point k = (0, 0.5, 0.5)", "distance_to_the_next_conduction_band_eV": 0.0, "hole_mass_mₑ": 25, "hole_masses_by_direction_mₑ": {"along b": 9.2, "at 17° from [10−1]": "over 50", "at 31° from [101]": "over 50"}, "hole_density_of_states_mass_mₑ": 17, "effective_density_of_valence_states_at_300_K_per_cm3": 1.8e+21, "valence_top_at": "near k = (0.4, 0.2, 0.17)", "distance_to_the_next_valence_band_eV": 0.0}, "structure": {"cell": {"a": 8.196, "b": 3.794, "c": 21.163, "beta": 91.56}, "sites": [["C", "2a", 0.0249, -0.008, 0.0786], ["C", "2a", 0.0308, 0.7628, 0.7989], ["C", "2a", 0.0583, 0.8996, 0.737], ["C", "2a", 0.0752, 0.3996, 0.3062], ["C", "2a", 0.1253, 0.1326, 0.1846], ["C", "2a", 0.1336, 0.6159, 0.9066], ["C", "2a", 0.1343, 0.1921, 0.6098], ["C", "2a", 0.1489, 0, 0.1225], ["C", "2a", 0.1595, 0.7528, 0.8451], ["C", "2a", 0.1717, 0.3244, 0.5502], ["C", "2a", 0.2185, 0.029, 0.7219], ["C", "2a", 0.2281, 0.2705, 0.2896], ["C", "2a", 0.2527, 0.1383, 0.23], ["C", "2a", 0.2526, 0.1734, 0.659], ["C", "2a", 0.2647, 0.6039, 0.9505], ["C", "2a", 0.3162, 0.8784, 0.8294], ["C", "2a", 0.3266, 0.4456, 0.5381], ["C", "2a", 0.3398, 0.0123, 0.7678], ["C", "2a", 0.4087, 0.3003, 0.6448], ["C", "2a", 0.4178, 0.725, 0.9344], ["C", "2a", 0.4435, 0.8635, 0.8748], ["C", "2a", 0.4459, 0.4344, 0.5862], ["H", "2a", 0.0444, 0.8892, 0.0316], ["H", "2a", 0.0772, 0.3306, 0.5133], ["H", "2a", 0.2449, 0.4921, 0.9969], ["H", "2a", 0.2693, 0.9044, 0.111], ["H", "2a", 0.3274, 0.276, 0.3245], ["H", "2a", 0.3718, 0.0395, 0.2176], ["H", "2a", 0.354, 0.5497, 0.4919], ["H", "2a", 0.4318, 0.0304, 0.4221], ["H", "2a", 0.4617, 0.103, 0.7582], ["H", "2a", 0.4369, 0.4604, 0.1373], ["H", "2a", 0.5046, 0.2953, 0.681], ["H", "2a", 0.5186, 0.7084, 0.9685], ["S", "2a", 0.0671, 0.5558, 0.3832]], "relaxed_in": "r²SCAN+rVV10", "starting_structure": "a measured one from the Crystallography Open Database"}, "ground_state": {"method": "r²SCAN+rVV10", "program": "dft", "energy_above_hull_meV_per_atom": 143, "magnetic_order": "none"}, "notes_on_the_results": {"notes": ["Electrons, whose edge lies at the zone-boundary point k = (0, 0.5, 0.5): 3.54 mₑ along b, 5.11 along a and 1700 normal to the ab plane, with a harmonic mean of 6.26. Their density-of-states mass, with all bands and valleys, is 5.82 mₑ. Two bands meet at the edge, to within 5 meV.", "Holes, whose edge lies at a point near k = (0.4, 0.2, 0.17): 9.20 mₑ along b, 130 at 17° from [10−1] and 160 at 31° from [101], with a harmonic mean of 24.5. Their density-of-states mass, with all bands and valleys, is 17.4 mₑ. At the edge's own wavevector, the next band lies 0.01 eV lower. Among the states within 0.1 eV of the edge, that vertical distance falls to zero.", "The remaining notes are on the crystal's structure and ground state.", "Its volume ends 6% smaller than in the measured structure from which it began. The calculation leaves out thermal and zero-point expansion."], "on_the_method": {"known_error": "We have no test on crystals of molecules or on bands as narrow as its electrons' and holes', whose masses depend strongly on the functional, and whose real carriers often hop as small polarons."}}, "run_times": {"this_property": ["r²SCAN+rVV10 single point with band energies, 5 runs (70 atoms, 18 k-points): from 20 s (bands at 30 k-points) to 5.1 min (bands at 320 k-points) on 16 vCPUs, summing to 8.6 min.", "BoltzTraP2, band interpolation and Boltzmann transport (70 atoms, 6 bands, 122 irreducible k-points): 3 s on 4 vCPUs (AMD EPYC).", "Together these used 2.3 vCPU-hours."]}}